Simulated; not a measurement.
{"material": "amorphous B₃₂Ge₂₃Zr₂₃Si₂₂ oxide", "family": "silicate glasses and oxynitrides", "design": {"base": "B", "second": "Si", "second_percent": 22, "third": "Ge", "third_percent": 23, "fourth": "Zr", "fourth_percent": 23, "nitrogen": 0}, "nominal_atomic_percent": {"B": 11.27, "Ge": 8.1, "O": 64.79, "Si": 7.75, "Zr": 8.1}, "method": "One cell of this glass, which learned potentials quenched from the melt and DFT then relaxed. One cell's values scatter about the glass's. Springs kept the hot anions from pairing. So fast a quench leaves more disorder than a real glass has, and the composition may really crystallise or unmix. VASP then calculated the cells in r²SCAN+rVV10 at one k-point, without spin. A cell counts as relaxed if no force is over 0.15 eV/Å. A learned potential proposes how the ions follow a strain or a field, and directions in which it slides are pinned. That can leave one cell's modulus a fifth too high. The moduli are Voigt's averages, an upper bound. Neighbours are counted within 1.32 times the cation's usual distance to its three nearest anions, and their means are over the cations. The mean bond length averages each kind of bond's median. The formation energy is from the elements' crystals and molecules, whose runs had their own cutoff and k-meshes, with no correction. The electrons' responses are plain r²SCAN's. The spectrum is of independent electrons on a finer mesh, with the empty bands raised by HSE06's shift. Tauc's line is fitted where α is 30,000 to 200,000 per cm, and no gap is given where it ends well below the cells' lowest transitions. The index is at 633 nm, from ε∞ in a finite field, with that spectrum's dispersion.", "check_against_measurements": {"summary": "Against measurements on dense films and bulk glasses of oxides and oxynitrides, this method's mean error, and its root-mean-square error in a change, were: density 1% low and 5% (45 cases); Young's modulus 18% low and 21% (29 cases); index 1% high and 3% (34 cases); dielectric constant κ 3% low and 37% (76 cases); Tauc gap 13% low and 23% (31 cases, and 1 with no value). Over amorphous materials of all sorts, they were 1% high and 2% for 50 bond lengths, and 1% high and 13% for 53 coordination numbers. No formation energy or thermal conductivity was compared.", "properties": {"density": {"bar": "met", "least_change_taken_as_resolved": "12%"}, "Young's modulus": {"bar": "missed, with an error in a change of 21% (23% among films), against a bar of 11% and 64% for predicting no change", "least_change_taken_as_resolved": "26%"}, "refractive index": {"bar": "missed, with an error in a change of 4.1% among films, against a bar of 3.5% and 19% for predicting no change", "least_change_taken_as_resolved": "7%"}, "dielectric constant κ": {"bar": "missed, with an error in a change of 37% (45% among films), against a bar of 15% and 90% for predicting no change", "least_change_taken_as_resolved": "57%"}, "Tauc gap": {"bar": "missed, with an error in a change of 23%, against a bar of 9% and 39% for predicting no change", "least_change_taken_as_resolved": "26%"}, "mean bond length": {"bar": "missed, with an error in a change of 2.7% among films, against a bar of 2% and 22% for predicting no change", "least_change_taken_as_resolved": "4%"}, "mean coordination number": {"bar": "missed, with an error in a change of 13% (15% among films), against a bar of 10% and 69% for predicting no change", "least_change_taken_as_resolved": "17%"}}}, "atoms_in_the_cell": {"B": 10, "Ge": 8, "O": 63, "Si": 8, "Zr": 8}, "density_g_per_cm3": 3.386, "youngs_modulus_gpa": 62.538, "mean_coordination": 4.206, "mean_bond_length_angstrom": 1.749, "formation_energy_ev_per_atom": -2.657, "static_dielectric_constant": 7.475, "refractive_index": 1.697, "tauc_gap_ev": 5.236, "bulk_modulus_gpa": 42.508, "shear_modulus_gpa": 24.92, "electronic_dielectric_constant": 2.821, "hse06_gap_between_levels_at_gamma_ev": 5.372, "failures": [], "structure_from_the_learned_potential": {"cubic_cell_side_angstrom": 10.938, "positions_angstrom": {"B": [[6.827, 3.652, 1.024], [2.371, 7.431, 4.843], [8.559, 2.788, 10.09], [7.39, 9.53, 6.059], [6.103, 5.365, 7.011], [6.102, 8.044, 10.018], [7.807, 8.561, 2.093], [8.975, 10.208, 0.657], [0.823, 3.157, 8.269], [10.017, 1.66, 0.889]], "Ge": [[5.663, 1.966, 3.112], [10.886, 1.463, 5.963], [2.37, 7.669, 8.801], [3.66, 10.42, 3.047], [0.903, 5.16, 10.001], [3.633, 7.978, 0.698], [7.025, 6.461, 0.753], [5.097, 10.586, 9.01]], "O": [[1.066, 0.13, 5.778], [2.833, 3.054, 1.922], [3.539, 7.787, 7.52], [9.254, 7.319, 5.388], [2.863, 6.562, 1.279], [7.508, 5.632, 3.681], [4.147, 10.655, 7.501], [4.343, 0.048, 10.501], [1.645, 4.707, 3.986], [5.828, 8.981, 9.095], [6.346, 0.815, 8.797], [0.778, 8.266, 8.463], [7.684, 8.592, 7.021], [2.136, 3.111, 8.603], [6.293, 10.308, 6.256], [2.097, 1.724, 10.91], [8.884, 8.293, 2.896], [0.217, 2.214, 7.485], [10.8, 9.232, 4.331], [9.604, 9.541, 10.6], [6.723, 7.694, 2.044], [7.849, 9.636, 1.257], [5.656, 7.971, 5.129], [7.845, 3.618, 2.009], [3.946, 9.023, 2.062], [1.201, 4.291, 0.543], [5.733, 2.733, 1.527], [9.2, 0.969, 5.815], [7.087, 1.366, 4.028], [10.913, 6.523, 10.51], [6.916, 2.179, 6.482], [4.658, 3.087, 9.823], [7.216, 6.017, 6.509], [0.07, 4.187, 8.81], [5.077, 5.19, 6.13], [8.634, 3.385, 4.953], [6.209, 4.936, 0.684], [2.366, 4.738, 6.546], [0.148, 2.044, 1.666], [7.301, 3.015, 10.684], [3.349, 6.82, 4.169], [4.284, 10.562, 4.688], [9.355, 0.496, 1.132], [1.291, 6.87, 5.427], [2.398, 5.88, 9.223], [7.34, 7.44, 10.192], [10.717, 4.782, 5.758], [5.9, 4.845, 8.25], [2.781, 8.603, 10.246], [4.825, 4.941, 3.099], [4.602, 0.736, 2.25], [9.679, 2.489, 10.796], [9.973, 4.645, 3.167], [8.654, 5.979, 1.274], [5.179, 7.473, 10.889], [0.134, 2.502, 4.566], [8.183, 9.658, 4.952], [4.562, 2.557, 7.314], [2.418, 8.852, 5.083], [4.686, 2.378, 4.473], [8.467, 2.844, 8.754], [9.238, 6.831, 8.056], [1.919, 10.605, 3.251]], "Si": [[8.504, 4.992, 2.572], [1.47, 2.743, 1.038], [8.003, 1.953, 5.3], [10.141, 3.851, 4.562], [1.252, 9.972, 4.606], [1.308, 5.242, 5.466], [9.303, 8.612, 4.409], [8.39, 7.141, 6.755]], "Zr": [[6.445, 2.786, 8.646], [2.983, 5.075, 2.605], [5.722, 6.116, 4.391], [4.059, 1.876, 0.297], [5.155, 1.178, 6.038], [10.05, 7.914, 9.49], [3.641, 4.203, 7.938], [4.418, 9.021, 6.157]]}}, "structure_relaxed_by_dft": {"cubic_cell_side_angstrom": 10.915, "positions_angstrom": {"B": [[6.813, 3.641, 1.0], [2.372, 7.408, 4.834], [8.565, 2.773, 10.056], [7.388, 9.507, 6.058], [6.097, 5.36, 6.983], [6.098, 8.031, 9.963], [7.756, 8.543, 2.097], [8.922, 10.197, 0.676], [0.818, 3.16, 8.279], [9.99, 1.648, 0.918]], "Ge": [[5.64, 1.993, 3.107], [10.868, 1.456, 5.965], [2.339, 7.668, 8.77], [3.658, 10.398, 3.035], [0.891, 5.163, 9.991], [3.632, 7.959, 0.681], [6.993, 6.453, 0.736], [5.073, 10.566, 8.983]], "O": [[1.058, 0.11, 5.775], [2.83, 3.051, 1.929], [3.52, 7.763, 7.494], [9.254, 7.298, 5.365], [2.874, 6.53, 1.255], [7.523, 5.62, 3.684], [4.119, 10.64, 7.477], [4.338, 0.034, 10.49], [1.645, 4.68, 3.989], [5.807, 8.957, 9.034], [6.329, 0.816, 8.779], [0.744, 8.267, 8.438], [7.711, 8.569, 7.019], [2.128, 3.142, 8.655], [6.29, 10.288, 6.272], [2.077, 1.711, 10.903], [8.847, 8.276, 2.881], [0.257, 2.197, 7.484], [10.786, 9.202, 4.292], [9.554, 9.537, 10.591], [6.678, 7.657, 2.055], [7.787, 9.614, 1.257], [5.681, 7.976, 5.121], [7.829, 3.614, 1.996], [3.948, 8.997, 2.054], [1.185, 4.283, 0.553], [5.721, 2.728, 1.507], [9.178, 0.965, 5.832], [7.055, 1.358, 4.032], [10.892, 6.54, 10.511], [6.897, 2.191, 6.471], [4.646, 3.085, 9.799], [7.215, 6.006, 6.486], [0.045, 4.19, 8.803], [5.069, 5.198, 6.1], [8.621, 3.366, 4.923], [6.187, 4.924, 0.648], [2.353, 4.711, 6.558], [0.139, 2.047, 1.701], [7.298, 3.007, 10.648], [3.357, 6.802, 4.157], [4.281, 10.546, 4.68], [9.313, 0.495, 1.176], [1.3, 6.846, 5.43], [2.382, 5.885, 9.211], [7.344, 7.436, 10.153], [10.683, 4.766, 5.75], [5.901, 4.84, 8.227], [2.784, 8.6, 10.211], [4.847, 4.924, 3.078], [4.593, 0.745, 2.245], [9.671, 2.457, 10.777], [9.968, 4.628, 3.143], [8.63, 5.976, 1.254], [5.186, 7.449, 10.849], [0.145, 2.483, 4.559], [8.171, 9.639, 4.94], [4.547, 2.563, 7.295], [2.421, 8.833, 5.063], [4.662, 2.398, 4.471], [8.473, 2.832, 8.717], [9.245, 6.777, 8.039], [1.917, 10.588, 3.238]], "Si": [[8.498, 4.987, 2.556], [1.456, 2.74, 1.055], [7.986, 1.944, 5.295], [10.131, 3.835, 4.541], [1.251, 9.947, 4.589], [1.306, 5.215, 5.472], [9.288, 8.592, 4.387], [8.401, 7.109, 6.739]], "Zr": [[6.442, 2.784, 8.625], [2.995, 5.065, 2.612], [5.736, 6.125, 4.364], [4.039, 1.868, 0.295], [5.14, 1.181, 6.026], [9.993, 7.907, 9.483], [3.64, 4.201, 7.958], [4.415, 9.004, 6.146]]}}, "run_times": ["melt and quench on the learned potential PET-MAD-S 1.6 (with VASP's single points, to correct its pressure), 6 runs (97 to 102 atoms): 7,287 to 10,013 s each on 4 vCPUs (AMD EPYC).", "r²SCAN+rVV10 relaxation in VASP, 6 runs (97 to 102 atoms): 412 to 812 s each on 16 vCPUs (AMD EPYC, Intel Xeon).", "r²SCAN response to a field in VASP, 4 runs (97 to 102 atoms): 900 to 2,830 s each on 16 vCPUs (AMD EPYC, Intel Xeon).", "r²SCAN+rVV10 force constants in VASP, 4 runs (97 to 102 atoms): 979 to 1,333 s each on 16 vCPUs (AMD EPYC, Intel Xeon).", "r²SCAN+rVV10 elastic constants in VASP, 6 runs (97 to 102 atoms): 1,388 to 2,001 s each on 16 vCPUs (AMD EPYC, Intel Xeon).", "HSE06 levels in VASP, 4 runs (97 to 102 atoms): 154 to 244 s each on 16 vCPUs (AMD EPYC, Intel Xeon).", "r²SCAN optical spectrum in VASP, 4 runs (97 to 102 atoms): 602 to 935 s each on 16 vCPUs (AMD EPYC)."]}